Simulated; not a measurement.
{"formula": "Ba2InF8", "space_group": "C2/m", "property": "relaxed structure and formation energy", "method": {"name": "r²SCAN", "program": "dft", "known_error": "On oxides and halides in our tests, it missed measured formation enthalpies by 0.07 eV per atom and volumes by 1% on average. Its competing phases and elements may have used any of our builds. Put on one zero, their energies agreed within 0.13 meV per atom in nine of ten, but about one magnetic run in fifty ended in another state."}, "notes": ["The hull is built from a list of measured and predicted phases of these elements, in the same method. Most of those were relaxed by a learned potential and then loosely by DFT, which in a few left the potential's cell as it was.", "A label such as F1 counts that element's sites, in the structure's order.", "The formation energy is relative to bcc Ba, tetragonal In and F₂ molecules.", "Our list of phases has no other structure of this formula, so none was compared.", "Where the moments lie on non-metals, the gap in r²SCAN can be far narrower than a hybrid functional's.", "r²SCAN can choose the wrong magnetic order, or give one to a crystal that really has none."], "caution": "Some of these results are doubtful; see the notes after them.", "structure": {"cell": {"a": 14.996, "b": 4.425, "c": 5.378, "beta": 110.53}, "sites": [["Ba", "4i", 0.3234, 0, 0.3125], ["In", "2a", 0, 0, 0], ["F", "4i", 0.0862, 0, 0.3895], ["F", "4i", 0.1253, 0, 0.9263], ["F", "4i", 0.2803, 0, 0.7496], ["F", "4i", 0.4959, 0, 0.1762]], "relaxed_in": "r²SCAN", "before_relaxation": {"source": "a calculated one from the Alexandria database", "space_group": "C2/m", "cell": {"a": 16.71, "b": 4.334, "c": 5.225, "beta": 108.02}, "sites": [["Ba", "4i", 0.3357, 0, 0.3314], ["In", "2a", 0, 0, 0], ["F", "4i", 0.0964, 0, 0.367], ["F", "4i", 0.109, 0, 0.8838], ["F", "4i", 0.27, 0, 0.7631], ["F", "4i", 0.4969, 0, 0.2147]]}}, "values": {"formation_energy_eV_per_atom": -3.261, "energy_above_hull_meV_per_atom": 98, "cohesive_energy_eV_per_atom": 4.49, "band_gap_eV": 0.26, "gap_is_direct": false, "least_direct_gap_eV": 0.28, "density_g_per_cm3": 5.38, "volume_Å3_per_atom": 15.19, "magnetic_order": "ferromagnetic", "kind_of_order_is_decided_in_this_method": false, "net_moment_μB_per_formula_unit": 1.0, "dimensions_of_bonding": 3, "is_polar": false, "nearest_neighbours_Å": {"F–F": 1.94, "In–F": 2.04, "Ba–F": 2.65}, "neighbours": {"Ba": "11 F at 2.65 to 3.11 Å [1 more F at 3.72 Å]", "In": "8 F (2 at 2.04, 2 at 2.05 and 4 at 2.42 Å)", "F1": "1 In at 2.04 Å and 2 Ba at 2.79 Å", "F2": "1 In at 2.05 Å and 3 Ba (2 at 2.80 and 1 at 2.97 Å)", "F3": "4 Ba (1 at 2.65, 2 at 2.66 and 1 at 2.87 Å)", "F4": "1 F at 1.94 Å, 2 In at 2.42 Å and 2 Ba at 2.93 and 3.11 Å"}, "shortest_distances_of_other_pairs_Å": {"Ba–Ba": 3.98}, "lowest_mixture_of_other_formulas": [{"formula": "Ba3In2F12", "space_group": "P4/mbm", "share_of_atoms": 0.773, "formation_energy_eV_per_atom": -3.603, "structure_is_from": "the Materials Project"}, {"formula": "BaF2", "space_group": "Fm-3m", "share_of_atoms": 0.136, "formation_energy_eV_per_atom": -4.183, "structure_is_from": "the Materials Project"}, {"formula": "F2", "space_group": "C2/c", "share_of_atoms": 0.091, "formation_energy_eV_per_atom": -0.048, "structure_is_from": "the Materials Project"}], "energy_above_that_mixture_meV_per_atom": 98}, "notes_on_the_results": {"notes": ["DFT reaches this structure both by itself and after a learned potential has taken the relaxation's first steps. No distortion of lower symmetry was looked for, except any that an order of spins or orbitals brings, so the crystal may be unstable against one.", "Another state ties with parallel spins, which are shown by convention.", "The lowest orders that were compared lie within 1 meV per magnetic atom of each other, so in this method the crystal would order only below about 10 K, if at all, unless other pairs of spins couple more strongly.", "Through its 11 F, Ba shares faces with 4 Ba, edges with 3 Ba and 4 In, and corners with 2 Ba and 1 In. Through its 8 F, In shares edges with 8 Ba and 2 In, and corners with 2 Ba.", "The magnetic order is undecided, since the lowest states are too close to rank with confidence.", "The gap depends on the order: in r²SCAN and on the same k-points, another state, with opposed spins and no net moment, has a gap that is 0.13 eV wider.", "The band gap is indirect, from the zone-boundary point k = (1, 0, 0) to the zone-boundary point k = (0, 0, 0.5). Both edges of the gap belong to the minority spin. The least direct gap within one spin lies at a point near k = (0.44, 0, −0.47). Here k is in the reciprocal axes of the conventional cell."]}, "run_times": {"relaxation_and_ground_state": ["The learned potential PET-MAD, first guess at the structure, which DFT may not use (11 atoms): 14 s on 4 vCPUs (AMD EPYC).", "r²SCAN single point, 5 runs (11 atoms): from 7 s (120 k-points, light settings) to 15 s (64 k-points, spin-polarised) on 4 vCPUs (AMD EPYC), summing to 58 s.", "r²SCAN single point, 19 runs (spin-polarised): from 6 s (22 atoms, 60 k-points, light settings) to 25 s (22 atoms, 98 k-points, light settings) on 16 vCPUs, summing to 4.3 min.", "r²SCAN relaxation, 6 runs (11 atoms): from 8 s (60 k-points, spin-polarised, 2 steps) to 40 s (243 k-points, spin-polarised, 13 steps) on 16 vCPUs (AMD EPYC), summing to 1.8 min.", "r²SCAN single point (11 atoms, 120 k-points, spin-polarised, light settings): 2.2 min on 4 vCPUs (AMD EPYC).", "r²SCAN single point with band energies, 2 runs (11 atoms, 240 k-points, spin-polarised): 15 s (bands at 104 k-points) and 25 s (bands at 216 k-points) on 16 vCPUs (AMD EPYC).", "Together these used 2.0 vCPU-hours."]}}